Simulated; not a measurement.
{"formula": "Sr2PtAu3", "space_group": "Pmm2", "property": "Mössbauer parameters", "of": {"nucleus": "197Au"}, "method": {"name": "r²SCAN", "program": "dft", "known_error": "Those of linear gold(I) were 11 to 38% too small, and those of square-planar gold(III) up to 1.9 mm/s off, most of all where the measured one is near zero."}, "notes": ["Spin–orbit coupling is left out, which can move the gradients at and beside Pt and Au. In our tests it moved some heavy elements' by next to nothing, and Bi's in Bi₂Se₃ by over half.", "The line was fitted to shifts from −1.47 to +2.45 mm/s, so one outside that range may be further off."], "values": {"sites": {"Au1": {"isomer_shift_mm_per_s": null, "quadrupole_splitting_mm_per_s": 2.87, "Vzz_1e21_V_per_m2": 26.4, "asymmetry": 0.39, "Vzz_axis": "along a"}, "Au2": {"isomer_shift_mm_per_s": null, "quadrupole_splitting_mm_per_s": 3.31, "Vzz_1e21_V_per_m2": 30.8, "asymmetry": 0.28, "Vzz_axis": "along a"}, "Au3": {"isomer_shift_mm_per_s": null, "quadrupole_splitting_mm_per_s": 2.83, "Vzz_1e21_V_per_m2": 26.6, "asymmetry": 0.16, "Vzz_axis": "along a"}}}, "structure": {"cell": {"a": 3.991, "b": 4.641, "c": 8.119}, "sites": [["Sr", "1a", 0, 0, 0], ["Sr", "1b", 0, 0.5, 0.4743], ["Pt", "1c", 0.5, 0, 0.3174], ["Au", "1c", 0.5, 0, 0.6447], ["Au", "1d", 0.5, 0.5, 0.1565], ["Au", "1d", 0.5, 0.5, 0.8209]], "relaxed_in": "r²SCAN", "starting_structure": "a calculated one from the Alexandria database"}, "ground_state": {"method": "r²SCAN", "program": "dft", "energy_above_hull_meV_per_atom": 63, "magnetic_order": "none"}, "notes_on_the_results": {"notes": ["The parameters are for atoms at rest. Velocities are for the γ ray of 77.3 keV. The splitting has the sign of eQVzz, for the ground level's tabulated quadrupole moment Q of +547 mb (Stone, IAEA, INDC(NDS)-0833, 2021). A site's number counts its element's sites in the structure's order.", "At Au1 the isomer shift comes out as +4.76 mm/s.", "At Au2 the isomer shift comes out as +5.15 mm/s.", "At Au3 the isomer shift comes out as +4.79 mm/s.", "By Löwdin's projections in the DFT code, Au1's d orbitals hold 9.73 electrons, and dxy + dx²−y² − (dxz + dyz)/2 − dz² is −0.03, with z along the axis of Vzz; Au2's d orbitals hold 9.70 electrons, and dxy + dx²−y² − (dxz + dyz)/2 − dz² is −0.03, with z along the axis of Vzz; Au3's d orbitals hold 9.75 electrons, and dxy + dx²−y² − (dxz + dyz)/2 − dz² is −0.02, with z along the axis of Vzz. These counts move charge from anions to cations, so they compare only between sites with like neighbours, and to about 0.03 electron. A positive imbalance makes Vzz more positive, but uneven p orbitals, which aren't counted, often outweigh it.", "The isomer shift is against a source in Pt, from the density at the nucleus by a straight line that is fitted to the measured shifts of 12 sites. It misses those by nearly a fifth of their range, so the shift isn't given as a value."]}, "run_times": {"this_property": ["r²SCAN single point with electric field gradients (6 atoms, 2,688 k-points): 2.7 min on 4 vCPUs (Intel Xeon).", "r²SCAN single point with electric field gradients on a coarser k-mesh as a check (6 atoms, 1,296 k-points): 90 s on 4 vCPUs (Intel Xeon).", "r²SCAN single point (6 atoms, 576 k-points): 60 s on 4 vCPUs (Intel Xeon).", "Together these used 21 vCPU-minutes."]}}